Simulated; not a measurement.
{"what": "the Ti 2p, O 1s and Mo 3d XPS lines at a defect", "defect": "Ti in place of Si", "place": "2.5 Å from the electrode's outer plane at interface 1", "stack": "amorphous SiO₂ between Mo(110) electrodes with 1.8 more O per nm²", "series": ["XPS lines: Impurities in place of the oxide's cation at interface 1, in a stack of amorphous SiO₂ between Mo(110) electrodes with 1.8 more O per nm², by the element", "XPS lines: Ti in place of the oxide's cation at the interface, for amorphous SiO₂ between electrodes, by the electrode"], "model": "The clean cell has 210 atoms and an area of 112 Å², with sides of 10.3 and 10.9 Å. It repeats the electrode and the oxide with no vacuum, so it's a shorted capacitor with two interfaces, whose outer planes of metal are 19.5 Å apart. The electrode is 5 atomic planes of bcc Mo(110). It has r²SCAN's lattice. The oxide has 2 O atoms beyond its formula for each interface. The learned potential PET-MAD melted the oxide and cooled it over 19 ps to its bulk's density, with springs that kept the electrode whole, the silica fully bonded and the layers from mixing. r²SCAN took the lowest of 2 such stacks, tried 14 local disturbances on it (none of the last round lowered it by over 0.06 eV), and relaxed its atoms and period. It is one model, and a real interface has many structures. A barrier comes from a straight line through the oxide's inner potentials, extended towards the metal, though in a glass they can bend. ", "method": "XPS binding energies by ΔSCF in VASP 6.6.1, with plane waves to 420 eV and PAW potentials, in the meta-GGA r²SCAN, the meta-GGA LAK and the GGA PBEsol, each self-consistent. A binding energy is the total energy with one core electron taken from one atom, less the ground state's, with the atoms held. The valence electrons relax about the hole. The hole is spherical and has no spin, and the other core electrons are frozen, so there are no multiplets, spin–orbit splittings, satellites or widths. The structures were relaxed beforehand in our DFT code's r²SCAN. The runs have the one k-point (¼, ¼, 0), 0.2 eV of Gaussian smearing and no spin. The electron goes to the Fermi level, so the cell stays neutral. The hole's periodic images are removed by this study's own model of a Gaussian charge between grounded plates, with the oxide's calculated optical permittivity. The metal's electrons screen the hole, partly on its own atom, whose gain is counted in the bands within about 1 eV of the Fermi level. Holes are made only in the metal and within about 5.5 Å of it, since in so small a cell a further one and its images can pull the oxide's conduction band down to the Fermi level. The defect has the lowest form that a search found near its site, from starts that were built by rule or proposed by learned potentials. It's named as it was built, and its bonds show what it became. Only a few of the added and near atoms have a hole. Most near ones were picked for a bond to an added atom or for the largest change of their potential in our DFT code, so they aren't typical. The Fermi level sets its charge. Its own images are removed by that model too, with the static permittivity and a charge that is fitted to the far atoms' levels. The PAW files are Mo_sv, O, Si_GW and Ti_sv. Where mixing didn't settle, a run went on by direct minimisation, and any error from FEXCP is that first try's.", "known_errors": "Against measurements, this study's HSE06 values (r²SCAN's at metals) were off on average by 0.32 eV (28.4%) in 55 shifts of atoms at interfaces or defects (with the right sign in 50 of the 51 of 0.3 eV or more), 0.33 eV (12.1%) in 16 shifts between layers (with the right sign in 16 of the 16 of 0.3 eV or more) and 0.42 eV (42% of a typical shift of 1 eV) in 38 lines counted from another element's or from a metal's Fermi level. Our marks are 25% with nine right signs in ten for each of the first two groups, and 0.5 eV for the third. By those, the first misses. Without GeO₂'s values, whose miss led us to change Ge's PAW file, the first group was 0.29 eV (26.6%) off, and the first misses. 49 more measured values have no calculated one. A measured peak's assignment to a bonding is itself often inferred, and some were measured on another shell, as Ga's and Ge's 3d. Of the shifts in the first two groups, O's 12 were 0.50 eV (32.1%) off. As a test of the frozen core, HSE06's shifts between gas molecules were set against all-electron ΔSCF in PySCF: Ti 2p was, in one shift, 0.29 eV (7%) too large; O 1s was, on average over 15 shifts, 0.02 eV (1%) off; Mo 3d was, in one shift, 0.33 eV (7%) too large. The oxide's binding energies include this model's interface dipole, and are probably too high: against 18 measurements, such stacks' barriers for electrons in our DFT code's HSE06 were 0.8 eV off on average (25%) with oxidised interfaces and 1.3 eV (42%) with stoichiometric ones, mostly too low. In r²SCAN, in two stacks on Ru, a 4 × 4 mesh of k-points lowered the metal's line by 0.12 to 0.13 eV, which can be most of a metal atom's shift, and six of the oxide's by up to 0.06 eV (6% of a shift of 1 eV). In four stacks, twice the area moved eight of the oxide's lines by −0.07 to +0.12 eV. It raised most those whose hole draws part of an electron into the oxide, as happens where the barrier is low. ", "notes": ["With the defect, 13 bonds beyond the defect's own atoms have formed or broken, so the changes include a rearrangement of the stack.", "A hole within 3.5 Å of the metal can take much of an electron from it. Its value is then that of this well-screened state, which lies up to about 1 eV under the poorly screened one, may hold only part of the line's intensity, and doesn't count in a mean line. That is so in r²SCAN, LAK and PBEsol for Ti211 with the defect.", "The far atoms' levels can show under 40% of a hole's charge, though it was seen to take little from the metal. Its value is then less sure, and doesn't count in a mean line. That is so in r²SCAN and PBEsol for O190 with the defect."], "conventions": "A shift is positive where the binding energy is higher, and counts from a layer's mean line in the clean stack: O 1s from that of the amorphous SiO₂ and Mo 3d from that of the electrode. A mean line is that of the layer's regular inner atoms, with their mean initial state and the mean screening of up to three of them. In the oxide they are those 3 to 5.5 Å from the metal, which screens them more than it would a thick film, and so unevenly that this zero is uncertain by a few tenths of an eV. A shift's initial-state part is that of the core's Kohn–Sham level in the ground state, and its final-state part is the rest, which comes from how the hole is screened. Each binding energy is calculated as a difference from the same line in a gas, and put on an absolute scale by the measured Ti 2p₃/₂ at 465.4 eV in TiCl₄ (as given in Kahk, Faraday Discuss., 236, 364, 2022), O 1s at 539.9 eV in H₂O (as given in Huang, J. Chem. Theory Comput., 20, 7990, 2024) and Mo 3d₅/₂ at 233.9 eV in Mo(C₅H₅)₂H₂ (as given in Wiebelhaus, Inorg. Chem.). A shift uses no measured value. Bader charges are our DFT code's, in r²SCAN, without the hole. Atoms keep their numbers in the clean stack. A depth counts from the plane that divides two layers, which an interface's own atoms can lie on either side of. Added atoms follow the last. A change is an atom's binding energy with the defect, less its own in the clean stack. Places in Å count from the defect's centre, with z across the layers.", "mean_lines_of_the_clean_stack": [{"line": "Mo 3d", "layer": "electrode", "inner_atoms": 16, "of_which_a_hole_counts_in_the_mean": 1, "shift_eV": "the zero", "Mo 3d₅/₂ binding energy from the Fermi level, eV": {"r²SCAN": 228.07, "LAK": 228.12, "PBEsol": 228.13}, "standard_deviation_of_their_initial_state_shifts_in_PBEsol_eV": 0.02}, {"line": "O 1s", "layer": "amorphous SiO₂", "inner_atoms": 30, "of_which_a_hole_counts_in_the_mean": 3, "shift_eV": "the zero", "O 1s binding energy from the Fermi level, eV": {"r²SCAN": 532.41, "LAK": 532.46, "PBEsol": 532.4}, "standard_deviation_of_their_initial_state_shifts_in_PBEsol_eV": 0.21, "part of the line that is screening by the other layers, in the continuum model, eV": -0.65}], "the_same_atoms_in_the_clean_stack": [{"atom": "O190", "place": "3.3 Å into the amorphous SiO₂ from the electrode's outer plane at interface 1", "bonds_angstrom": {"Si175": 1.626, "Si161": 1.663}, "bond_angles_degrees": [123], "bader_charge": -1.67, "O 1s shift, eV": {"r²SCAN": -0.22, "LAK": -0.24, "PBEsol": -0.22}, "parts_of_PBEsol's_shift_eV": {"initial_state": 0.36, "final_state": -0.58}, "O 1s binding energy from the Fermi level, eV": {"r²SCAN": 532.19, "LAK": 532.22, "PBEsol": 532.19}, "its_gain_of_electrons_with_the_hole_in_r²SCAN": 0.0}, {"atom": "Mo72", "place": "in the electrode's outer plane at interface 1", "bonds_angstrom": {"O193": 2.169, "Mo68": 2.56, "Si161": 2.62, "Mo73": 2.67, "Mo79": 2.738, "Mo55": 2.756, "Mo60": 2.775, "Mo76": 2.941, "Mo56": 3.092, "Mo75": 3.182, "Mo77": 3.222, "Mo59": 3.272}, "bader_charge": 0.34, "Mo 3d shift, eV": {"r²SCAN": -0.06, "LAK": -0.08, "PBEsol": -0.05}, "parts_of_PBEsol's_shift_eV": {"initial_state": 0.02, "final_state": -0.07}, "Mo 3d₅/₂ binding energy from the Fermi level, eV": {"r²SCAN": 228.01, "LAK": 228.04, "PBEsol": 228.07}}], "with_the_defect": [{"place": "2.5 Å into the amorphous SiO₂ from the electrode's outer plane at interface 1", "new_bonds_angstrom": {"Mo7–O154": 2.28, "Mo11–O122": 2.56, "Mo65–O183": 2.42, "Mo69–O110": 2.25, "Mo72–Ti211": 2.59, "Mo75–Ti211": 3.51, "Mo76–O193": 2.13, "Mo79–O191": 2.1, "Mo80–O193": 2.11, "O88–Si167": 1.64, "O106–Ti211": 1.87, "Si150–O193": 1.63, "O190–Ti211": 1.89, "O191–Ti211": 2.04}, "broken_bonds_angstrom": {"Mo72–O193": 3.95, "Mo79–O193": 3.22, "O88–Si150": 4.91, "O110–Si167": 3.62}, "atoms_with_a_hole": [{"atom": "Ti211", "which": "added", "place": "2.5 Å into the amorphous SiO₂ from the electrode's outer plane at interface 1", "bonds_angstrom": {"O106": 1.875, "O190": 1.894, "O191": 2.044, "Mo72": 2.589, "Mo75": 3.508}, "bader_charge": 1.76, "Ti 2p₃/₂ binding energy from the Fermi level, eV": {"r²SCAN": 455.41, "LAK": 455.32, "PBEsol": 455.72}, "its_gain_of_electrons_with_the_hole_in_r²SCAN": 0.96}, {"atom": "O190", "which": "bonded to the added Ti", "place": "3.3 Å into the amorphous SiO₂ from the electrode's outer plane at interface 1", "bonds_angstrom": {"Si161": 1.613, "Ti211": 1.894}, "bond_angles_degrees": [99], "bader_charge": -1.47, "O 1s shift, eV": {"r²SCAN": -1.91, "LAK": -1.98, "PBEsol": -1.81}, "parts_of_PBEsol's_shift_eV": {"initial_state": -0.3, "final_state": -1.51}, "O 1s binding energy from the Fermi level, eV": {"r²SCAN": 530.49, "LAK": 530.48, "PBEsol": 530.59}, "its_gain_of_electrons_with_the_hole_in_r²SCAN": -0.01, "change_eV": {"r²SCAN": -1.69, "LAK": -1.74, "PBEsol": -1.59}, "parts_of_PBEsol's_change_eV": {"initial_state": -0.66, "final_state": -0.93}}, {"atom": "Mo72", "which": "bonded to the added Ti", "place": "in the electrode's outer plane at interface 1", "bonds_angstrom": {"Ti211": 2.589, "Mo68": 2.61, "Mo73": 2.63, "Mo60": 2.74, "Mo79": 2.741, "Mo76": 2.798, "Mo55": 2.806, "Si161": 2.878, "Mo56": 3.084, "Mo77": 3.135, "Mo75": 3.188, "Mo59": 3.196}, "bader_charge": -0.13, "Mo 3d shift, eV": {"r²SCAN": -0.34, "LAK": -0.34, "PBEsol": -0.34}, "parts_of_PBEsol's_shift_eV": {"initial_state": -0.32, "final_state": -0.02}, "Mo 3d₅/₂ binding energy from the Fermi level, eV": {"r²SCAN": 227.73, "LAK": 227.78, "PBEsol": 227.79}, "change_eV": {"r²SCAN": -0.28, "LAK": -0.26, "PBEsol": -0.28}, "parts_of_PBEsol's_change_eV": {"initial_state": -0.34, "final_state": 0.06}}], "near_atoms_angstrom": {"Ti211": [0.0, 0.0, 0.0], "O106": [-0.18, -1.61, 0.94], "O190": [-1.12, 1.31, 0.78], "O191": [1.81, -0.9, -0.3], "Si150": [1.15, -2.29, 0.34], "Mo72": [-0.86, -0.14, -2.44], "Si161": [-1.98, 1.7, -0.53], "Mo79": [1.82, -0.73, -2.39], "Mo75": [1.65, 1.82, -2.5], "O193": [0.79, -3.36, -0.85], "Mo68": [-0.86, 2.46, -2.69], "Mo76": [-0.54, -2.92, -2.46], "O183": [-1.82, 3.32, -1.03], "O158": [2.25, 2.97, 1.32], "O152": [2.24, -3.0, 1.29], "O110": [-3.63, 1.63, -0.66], "O207": [3.27, 2.26, -1.03]}, "PBEsol's initial-state changes of the near atoms' lines, with no hole, eV": {"O106 1s": -0.12, "O190 1s": -0.66, "O191 1s": 0.25, "Si150 2p": -0.82, "Mo72 3d": -0.34, "Si161 2p": -0.19, "Mo79 3d": 0.04, "Mo75 3d": 0.08, "O193 1s": -0.01, "Mo68 3d": -0.22, "Mo76 3d": 0.25, "O183 1s": 0.54, "O158 1s": -0.04, "O152 1s": -0.08, "O110 1s": -0.24, "O207 1s": 0.14}}], "agreement_of_the_functionals_on_the_changes": {"margin": 0.1, "all methods": {"on_each_atom's_sign": {"agree": 2, "disagree": 0}, "on_each_pair's_order": {"agree": 1, "disagree": 0}}, "LAK against r²SCAN": {"on_each_atom's_sign": {"agree": 2, "disagree": 0}, "on_each_pair's_order": {"agree": 1, "disagree": 0}, "mean_difference": -0.015, "mean_absolute_difference_as_percent_of_the_mean_size": 3.6, "mean_absolute_difference_in_changes_between_atoms_as_percent_of_their_mean_size": 5.0}, "PBEsol against r²SCAN": {"on_each_atom's_sign": {"agree": 2, "disagree": 0}, "on_each_pair's_order": {"agree": 1, "disagree": 0}, "mean_difference": 0.05, "mean_absolute_difference_as_percent_of_the_mean_size": 5.1, "mean_absolute_difference_in_changes_between_atoms_as_percent_of_their_mean_size": 7.1}}, "median minutes for one hole on 32 CPUs, with each functional starting from the last one's orbitals": {"PBEsol": 11.3, "r²SCAN": 6.2, "LAK": 6.0}, "run_times": ["single points of the ground state in VASP, in PBEsol, then r²SCAN, then LAK, 2 runs (210 atoms): 1,301 to 1,837 s each on 32 vCPUs (AMD EPYC).", "single points with a core hole in VASP, in PBEsol, then r²SCAN, then LAK, 9 runs (210 atoms): 961 to 1,645 s each on 32 vCPUs (AMD EPYC, Intel Xeon)."]}